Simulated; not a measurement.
{"formula": "Rb2TiSi3O9", "space_group": "P6_3/m", "property": "Seebeck coefficient against doping and temperature", "of": {"carriers": "holes"}, "method": {"name": "Boltzmann equation at a constant relaxation time, on r²SCAN's bands with spin–orbit coupling", "program": "The DFT code and BoltzTraP2 26.3.1", "known_error": "In our only tests with gaps over 1 eV in r²SCAN, on three oxides and TiCoSb, whose gaps reach 2.2 eV, it fell short of all 14 measured coefficients, typically by a third. Our checks add no k-points between the lines that a note describes, so a value can occasionally be off by several times what they show, above all where many bands cross near an edge, as in a supercell."}, "notes": ["Each mass is that of one parabolic band with as many holes and the same conductivity or Seebeck coefficient.", "The values without an axis are for grains of all orientations side by side.", "While one sign of carrier conducts, the coefficient depends on how the relaxation time changes with energy, and not on its length. The second set of values has scattering in proportion to the density of states, which in doped crystals missed measurements by more, nearly always falling short, and sometimes had the wrong sign.", "Doping only moves the Fermi level in the static crystal's bands, which is crude at 10²¹ per cm³. Phonon drag and polarons are left out, and whether the crystal can be so doped or so heated isn't calculated.", "The remaining notes are on the crystal's structure and ground state.", "In a wide-gap oxide of Ti, V, Nb, Ta, Mo or W, the gap in r²SCAN is typically 0 to 15% below the measured edge of absorption, by our tests."], "caution": "Some of these results are doubtful; see the notes after them.", "structure": {"cell": {"a": 6.905, "c": 9.99}, "sites": [["Rb", "4f", "1/3", "2/3", 0.0586], ["Ti", "2b", 0, 0, 0], ["Si", "6h", 0.3783, 0.1371, 0.25], ["O", "6h", 0.4962, 0.4117, 0.25], ["O", "12i", 0.0344, 0.788, 0.613]], "relaxed_in": "r²SCAN", "starting_structure": "a measured one from the Crystallography Open Database"}, "values": {"net_doping_per_cm3": [1e+18, 1e+19, 1e+20, 1e+21], "seebeck_coefficient_microvolt_per_K": {"300 K": [752, 554, 356, 167], "600 K": [824, 626, 428, 232], "900 K": [858, 660, 461, 263]}, "seebeck_coefficient_with_scattering_by_density_of_states_microvolt_per_K": {"300 K": [716, 518, 320, 130], "600 K": [798, 599, 401, 209], "900 K": [846, 648, 450, 254]}, "seebeck_coefficient_by_axis_microvolt_per_K": {"a": {"300 K": [768, 570, 374, 192], "600 K": [855, 657, 459, 263], "900 K": [884, 686, 487, 288]}, "c": {"300 K": [739, 541, 343, 148], "600 K": [789, 590, 392, 192], "900 K": [817, 618, 420, 220]}}, "conductivity_over_relaxation_time_1e18_per_ohm_m_s": {"300 K": [0.0062, 0.062, 0.62, 5.8], "600 K": [0.005, 0.05, 0.5, 4.8], "900 K": [0.0043, 0.043, 0.42, 4.1]}, "conductivity_over_relaxation_time_by_axis_1e18_per_ohm_m_s": {"a": {"300 K": [0.004, 0.04, 0.4, 3.9], "600 K": [0.004, 0.04, 0.4, 4.0], "900 K": [0.0039, 0.039, 0.39, 3.9]}, "c": {"300 K": [0.011, 0.11, 1.1, 9.5], "600 K": [0.007, 0.07, 0.69, 6.3], "900 K": [0.005, 0.05, 0.49, 4.5]}}, "fermi_level_below_the_valence_band_top_eV": {"300 K": [-0.17, -0.11, -0.05, 0.02], "600 K": [-0.39, -0.27, -0.15, -0.02], "900 K": [-0.63, -0.45, -0.27, -0.08]}, "conductivity_mass_in_electron_masses": {"300 K": [4.5, 4.5, 4.6, 4.9], "600 K": [5.6, 5.6, 5.7, 5.9], "900 K": [6.6, 6.6, 6.6, 6.9]}, "seebeck_mass_in_electron_masses": {"300 K": [7.4, 7.4, 7.4, 7.2], "600 K": [6.5, 6.5, 6.5, 6.3], "900 K": [5.6, 5.6, 5.6, 5.4]}, "highest_power_factor_over_relaxation_time_1e10_W_per_m_K2_s": {"300 K": 16, "600 K": 26, "900 K": 28}, "doping_at_that_power_factor_per_cm3": {"300 K": 1e+21, "600 K": 1e+21, "900 K": 1e+21}, "seebeck_coefficient_at_that_power_factor_microvolt_per_K": {"300 K": 167, "600 K": 232, "900 K": 263}, "gap_of_these_bands_eV": 3.77}, "ground_state": {"method": "r²SCAN", "program": "dft", "energy_above_hull_meV_per_atom": 0, "magnetic_order": "none"}, "notes_on_the_results": {"notes": ["The bands have a gap of 3.77 eV, against a gap of 3.77 eV without spin–orbit coupling.", "Within 0.3 eV of their top, the valence bands have maxima at M (one valley), at a point near k = (0.23, 0.25, 0) (6 valleys, 0.14 eV lower) and at L (3 valleys, shared by 2 bands, 0.15 eV lower). Here k is in the reciprocal axes of the conventional cell. Valleys with a barrier of under 15 meV between them count as one. Where two bands cross, the interpolation can make the crossing look like a valley.", "The sums count the calculated bands' states within 1.2 eV of the band edges, with BoltzTraP2's limit on the Fermi function's argument (fd._FD_XMAX) set to 60. For the second set, our script finds the mean squared velocity at each energy in bins of 0.005 meV, on up to eight randomly shifted k-meshes.", "BoltzTraP2 interpolated the bands from 234 k-points that symmetry leaves distinct, and misses further points near the edges by about 1 meV. The crystal's lattice planes lie up to 10.0 Å apart, so each k-point near a band edge was put on a line of 16 across the zone, at right angles to those planes. As a check, the sums were repeated with lines of half as many, and with a Fourier series that is smoother from one line to the next, each time with other random shifts. That changes the given tables of Seebeck coefficients and conductivities by 2% or less, with a coefficient's size taken as at least 86 μV/K and at most 500.", "The highest power factor is sought among the dopings of 10¹⁷ to 10²¹ per cm³ that give the coefficient the carriers' own sign, and leave the Fermi level within 0.5 eV of the gap. At 300, 600 and 900 K it is still rising at one of those limits."]}, "run_times": {"this_property": ["r²SCAN+SOC single point with band energies, 2 runs (30 atoms, 48 k-points): 36 s (bands at 24 k-points) and 1.8 min (bands at 116 k-points) on 16 vCPUs (Intel Xeon).", "r²SCAN+SOC single point with band energies (30 atoms, 48 k-points, bands at 128 k-points): 3.1 min on 16 vCPUs (Intel Xeon).", "BoltzTraP2, band interpolation and Boltzmann transport, 3 runs (30 atoms, 22 bands): from 20 s (130 irreducible k-points) to 23 s (234 irreducible k-points) on 4 vCPUs (AMD EPYC), summing to 65 s.", "BoltzTraP2, band interpolation and search for valleys (30 atoms, 22 bands, 112 irreducible k-points): 2 s on 4 vCPUs (Intel Xeon).", "Together these used 92 vCPU-minutes."]}}